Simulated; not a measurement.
{"formula": "KLiCdO2", "space_group": "C2/m", "property": "Bader charges", "method": {"name": "r²SCAN, with Bader's analysis of the density", "program": "our DFT code", "known_error": "In our tests on over 100 crystals, our DFT code's and VASP's mean charges of an element differed by 0.01 e in the median, and by about 0.3 e at most, in perchlorates, where our DFT code's match a calculation with all the electrons."}, "notes": ["Sites are numbered by element in the order of the structure's list, and are given only where an element's atoms differ by 0.05 e or more.", "A Bader charge is not an oxidation state: in a salt it's usually smaller, and in an alloy it also counts how the atoms share the space.", "Our own script averages the atoms' charges, and gives any maximum of the density on a bond between two like atoms of a non-metal or metalloid to those atoms.", "The remaining notes are on the crystal's structure and ground state.", "The gap of an oxide of Zn, Cd, In or tetravalent Sn in r²SCAN is often half the real one."], "caution": "The crystal's structure or ground state is in some doubt; see the notes after the results.", "structure": {"cell": {"a": 11.584, "b": 3.469, "c": 8.605, "beta": 122.26}, "sites": [["K", "4i", 0.1502, 0, 0.1401], ["Li", "4i", 0.3391, 0, 0.5565], ["Cd", "4i", 0.0585, 0, 0.6978], ["O", "4i", 0.1711, 0, 0.5615], ["O", "4i", 0.4731, 0, 0.1788]], "relaxed_in": "r²SCAN", "starting_structure": "a calculated one, made by putting other elements into a structure from the Materials Project or the Crystallography Open Database and relaxing it with the learned potential PET-OMat"}, "values": {"mean_charges_e": {"K": 0.81, "Li": 0.88, "Cd": 1.05, "O": -1.37}, "charges_of_unlike_sites_e": {"O1": -1.43, "O2": -1.32}, "mean_basin_volumes_Å3": {"K": 18.4, "Li": 3.0, "Cd": 18.0, "O": 16.8}}, "ground_state": {"method": "r²SCAN", "program": "our DFT code", "energy_above_hull_meV_per_atom": 7, "magnetic_order": "none"}, "notes_on_the_results": {"notes": ["The remaining notes are on the crystal's structure and ground state.", "The crystal lies 7 meV per atom above another structure of this formula, one from Alexandria in space group C2/m too but with its atoms arranged differently."]}, "run_times": {"this_property": ["Our DFT code, r²SCAN single point with Bader charges (10 atoms, 288 k-points): 29 s on 4 vCPUs (Intel Xeon)."]}}